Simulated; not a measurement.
{"reaction": "[Fe(CN)₂(H₂O)₄]⁺ + CN⁻ ⇌ [Fe(CN)₃(H₂O)₃] + H₂O", "what": "Binding of CN⁻, to give Fe(III) with 3 × cyanide, at a net charge of 0", "ligand": {"name": "cyanide", "as_a_neutral_molecule": "HCN", "SMILES_without_its_movable_protons,_and_with_its_donors_numbered": "[C-:1]#[N:2]"}, "about": "An equilibrium in water at 25 °C and infinite dilution, of the sort that decides what wet etches, cleans and polishes dissolve and keep in solution. A complex here has one central atom, and is given in its lowest form found, with whatever number of bound waters that has. Ions and ligands are crossed to fill series, so many of these species would really precipitate, polymerise or react further, or form too slowly to be seen, and none of that is considered.", "series": ["Binding of CN⁻, to give M(III) with 3 × cyanide, at a net charge of 0", "Binding of L, with a charge of −1, to give Fe(III) with 3 × L, at a net charge of 0", "Binding of CN⁻, to give Fe(III) with n × cyanide, at a net charge of +3 − n"], "method": {"solvent": "There are two models of the water, both inside a continuum. The fuller one gives each solute 12 explicit outer waters, beyond any that are bound to its centre. The other has no outer waters. The continuum has no hydrogen bonds, and hydrates small or highly charged ions too weakly, so without outer waters a reaction that neutralises charge is often too favourable by many powers of ten.", "structures": "The learned potential OrbMol-v2, with a cheap continuum and corrections from DFT, searched the number of bound waters, the donors, the protons' places, the shape and the conformation. The lowest forms were then relaxed in B3LYP-D4 by PySCF, in C-PCM water with SMD's radii, with def2-SVP on H to F, def2-TZVP on heavier atoms (less the main groups' f functions), and diffuse functions on N, chalcogens and halogens. They were ranked by their free energy in ωB97M-V, the main method, less 8 kJ/mol for each bound water, which is our estimate of its gain from outer waters. The lowest was given outer waters, as were any close second and any likely form with one or two more bound waters, which may last only among outer ones. The lowest of those was then taken, by that method and the potential's vibrations, or by DFT's own where those were in doubt. It's used in every method. The model with no outer waters uses the form from which that cluster was begun, which needn't be its own lowest. Except under its clusters, a species is described below as it is with no outer waters.", "outer_waters": "The learned potential searched about 250 arrangements of the outer waters on that form, and B3LYP-D4 relaxed the whole of the likeliest cluster in which the solute keeps its protons and ligands. Its vibrations are from one-sided differences of DFT's forces, less the potential's estimate of their anharmonic error. A solute X has the chemical potential of X(H₂O)₁₂, less that of (H₂O)₁₂ at a twelfth of the liquid's concentration. One minimum so stands for the liquid's many arrangements. Bound waters may come off as it relaxes, which leaves more than 12 outer ones, and those further ones are subtracted at water's own chemical potential. The solute's conformation isn't searched again among the waters, so it may keep an inner hydrogen bond that they would really open. A free ligand, or an ion with only water's ligands, usually has the mean of two or three independent searches. Any CCSD(T) value with outer waters is ωB97M-V's, plus what CCSD(T) changes in the reaction without them, in which each proton is for this counted as H₃O⁺ less H₂O. There is none if a species has another form among the waters.", "free_energies": "All methods share the terms for nuclear motion: a rigid rotor with B3LYP-D4's unscaled harmonic vibrations, from differences of its forces, with Grimme's free-rotor entropy for modes under about 100 cm⁻¹. Small imaginary wavenumbers, which waters' nearly free turns often give, count as real. The terms include the spin's multiplicity and the symmetry number, which for a complex and its clusters is that of its donors on the nearest ideal polyhedron, halved if it's chiral and its ligand isn't. A linear complex has the whole molecule's, if that is larger. Other forms, conformers and orbital degeneracy aren't counted. Solutes are at 1 mol/L, and water is the pure liquid.", "stand_ins": "So it searched again, with a closed-shell element standing in for the centre, for the forms of [Fe(CN)₂(H₂O)₄]⁺, and for the forms of [Fe(CN)₃(H₂O)₃]. DFT relaxed both results with the real element, and the second was taken if it was clearly lower or a new form.", "energies": "Final energies are single points by PySCF, in the def2-TZVPD basis with density fitting, in SMD's continuum of water at 25 °C, with SMD18's radii for Br and I and at least 2 Å for each metal. Elements past Kr have def2's scalar-relativistic core potentials, and there is no other relativity, no spin–orbit coupling and no counterpoise correction. The second continuum is C-PCM, with 1.2 times the van der Waals radii (1.32 Å for H, and at least 2.4 Å for metals) and no surface tensions. The values in a vacuum are on the same structures. There most ions with two or more negative charges don't bind their last electrons, which only the basis holds in. Open shells are unrestricted. Several fillings of the centre's open shell were tried where its levels lie close.", "water": "With outer waters, a water molecule's chemical potential is the step from (H₂O)₁₂ to (H₂O)₁₃, by the means of about 16 searches of each. Without them, it's that of one molecule in the continuum, at 55.34 mol/L.", "properties": "Charges, spins and Wiberg's bond orders are of ωB97M-V's orbitals in SMD, in intrinsic atomic orbitals that are built on the free atoms' Hartree–Fock orbitals. The frontier levels are that calculation's too, where the lowest empty one is often a diffuse state, and the dipole is about the centre of mass.", "tests": "Of 464 species that were searched again with twice the starts, 13 came out over 14 kJ/mol lower with outer waters, which is 2.5 powers of ten in a constant, and 13 as much higher. The largest fall was 25 kJ/mol. Of 925 searches of outer waters on ions that had several, 1 ended over 25 kJ/mol above their middle one, or the lower of two. Such a stray is left out, but wouldn't be noticed in a complex with a ligand, which nearly always has only one. In 189 reactions with no outer waters, ωB97M-V/def2-QZVPPD was 2.9 kJ/mol from the main method on average (4.2% of their free energies' mean size). In 189 reactions with no outer waters, ωB97M-V by Psi4 was 0.9 kJ/mol from the main method on average (1.3% of their free energies' mean size).", "runs": "The runs below include those on rival forms, whose warnings needn't apply to the forms that are used."}, "results": [{"model": "with 12 outer waters", "equation": "[Fe(CN)₂(H₂O)₄]⁺ + CN⁻ ⇌ [Fe(CN)₃(H₂O)₃] + H₂O", "known_error": "Against 553 binding constants that were measured, or follow from measured constants, ωB97M-V's values with 12 outer waters were 2.5 powers of ten off on average (50% of their mean size), with a mean error of +1.8. The other methods' average misses were: PBE0-D3(BJ) 3.3, r²SCAN-D4 2.9, CCSD(T) 2.5 (on 131). Between like-charged cases that differ only in the ion or the ligand, the 2741 changes were off by 67% of their measured mean size, and 92% of the 1754 of a power of ten or more had the right sign. Within one oxidation state, the 2708 changes were off by 67% of their measured mean size, and 92% of the 1736 of a power of ten or more had the right sign. The check of ωB97M-V, whose marks were 2 powers of ten, 50% and 85%, was missed. For the 270 with a ligand that we class, like this one, as binding by one donor, the mean error was +0.3, with a standard deviation of 1.9. For the 47 with this case's charges, the mean error was +0.0, with a standard deviation of 2.1. For the 19 with this ion, the mean error was +2.4, with a standard deviation of 4.2. For the 3 with this ligand, the mean error was +0.3.", "scatter": "Independent searches of one solute's outer waters scatter by about 6 kJ/mol, which here is a standard deviation of about 1.5 in the value.", "log₁₀ K of binding": {"ωB97M-V": 10.1, "PBE0-D3(BJ)": 12.1, "r²SCAN-D4": 12.5}, "agreement": "The 3 methods agree in sign, and span 2.4, or 24% of ωB97M-V's value. They share the structures and the model of the water, whose errors aren't in that spread."}, {"model": "with no outer waters", "equation": "[Fe(CN)₂(H₂O)₄]⁺ + CN⁻ ⇌ [Fe(CN)₃(H₂O)₃] + H₂O", "known_error": "Against 553 binding constants that were measured, or follow from measured constants, ωB97M-V's values with no outer waters were 9.3 powers of ten off on average (185% of their mean size), with a mean error of +9.3. The other methods' average misses were: PBE0-D3(BJ) 10.0, r²SCAN-D4 10.1, LC-ωPBE-D3(BJ) 10.4, CCSD(T) 9.1 (on 188). Between like-charged cases that differ only in the ion or the ligand, the 2741 changes were off by 121% of their measured mean size, and 93% of the 1754 of a power of ten or more had the right sign. Within one oxidation state, the 2708 changes were off by 120% of their measured mean size, and 93% of the 1736 of a power of ten or more had the right sign. The check of ωB97M-V, whose marks were 2 powers of ten, 50% and 85%, was missed. For the 270 with a ligand that we class, like this one, as binding by one donor, the mean error was +6.9, with a standard deviation of 5.1. For the 47 with this case's charges, the mean error was +7.4, with a standard deviation of 4.2. For the 19 with this ion, the mean error was +18.2, with a standard deviation of 9.7. For the 3 with this ligand, the mean error was +0.2.", "log₁₀ K of binding": {"ωB97M-V": 17.6, "PBE0-D3(BJ)": 20.1, "r²SCAN-D4": 20.5, "LC-ωPBE-D3(BJ)": 20.7}, "agreement": "The 4 methods agree in sign, and span 3.1, or 18% of ωB97M-V's value. They share the structures and the model of the water, whose errors aren't in that spread.", "in_another_continuum": {"ωB97M-V in C-PCM": 18.7}}], "free_energy's_parts_kJ_per_mol": {"ωB97M-V energy in a vacuum": -582.2, "ωB97M-V SMD solvation": 474.3, "B3LYP-D4 nuclear motion, with spin and symmetry": 7.8, "total with no outer waters": -100.2, "ωB97M-V change to the model with outer waters": 42.6, "total with 12 outer waters": -57.5}, "species": [{"species": "[Fe(CN)₂(H₂O)₄]⁺", "spin": "doublet", "spins_tried": ["sextet", "doublet"], "ωB97M-V_⟨S²⟩": 0.78, "coordination_number": 6, "shape": "octahedral", "opposite_each_other": ["C of CN and H₂O", "C of CN and H₂O", "H₂O and H₂O"], "bonds_to_the_centre": [{"donor": "C of CN", "B3LYP-D4_lengths_Å": [1.917, 1.919], "ωB97M-V_bond_orders": [0.64, 0.64]}, {"donor": "H₂O", "B3LYP-D4_lengths_Å": [1.939, 1.939, 2.014, 2.014], "ωB97M-V_bond_orders": [0.36, 0.36, 0.22, 0.23]}], "ωB97M-V_charges_e": {"Fe": 1.31, "CN, on average": -0.56, "H₂O, on average": 0.21}, "ωB97M-V_spin_on_the_centre": 1.07, "most_positive_proton": {"on": "O", "ωB97M-V_charge_e": 0.457, "B3LYP-D4_bond_length_Å": 0.973}, "ωB97M-V_levels_eV": {"highest filled": -11.189, "lowest empty": -1.128}, "ωB97M-V_dipole_D": 17.43, "ωB97M-V_SMD_solvation_energy_kJ_per_mol": -441.6, "B3LYP-D4_zero_point_energy_kJ_per_mol": 313.6, "symmetry_number": 2, "searched": {"relaxations by the learned potential": 1408, "constitutions ranked by DFT": 175, "forms that DFT began to relax": 39}, "other_forms": [{"form": "[Fe(CN)(HCN)(OH)(H₂O)₃]⁺", "spin": "sextet", "shape": "octahedral", "donors": {"N of HCN": 1, "C of CN": 1, "H₂O": 3, "OH": 1}, "the_ligands'_movable_protons_are_on": {"C": 1}, "free_energy_above_it_with_no_outer_waters_kJ_per_mol": {"ωB97M-V": -14.5, "PBE0-D3(BJ)": -38.3, "r²SCAN-D4": -5.0, "LC-ωPBE-D3(BJ)": 4.8}}, {"form": "[Fe(CN)₂(H₂O)₄]⁺", "spin": "sextet", "shape": "octahedral", "donors": {"C of CN": 2, "H₂O": 4}, "free_energy_above_it_with_no_outer_waters_kJ_per_mol": {"ωB97M-V": -9.0, "PBE0-D3(BJ)": -32.0, "r²SCAN-D4": 12.2, "LC-ωPBE-D3(BJ)": 15.5}}, {"form": "[Fe(CN)₂(H₂O)₄]⁺", "spin": "doublet", "shape": "octahedral", "donors": {"C of CN": 2, "H₂O": 4}, "free_energy_above_it_with_no_outer_waters_kJ_per_mol": {"ωB97M-V": 3.1, "PBE0-D3(BJ)": 3.1, "r²SCAN-D4": 3.1, "LC-ωPBE-D3(BJ)": 3.1}}], "forms_compared_with_outer_waters": {"about": "Each is from its own search, and as DFT left it. Their free energies are by ωB97M-V and B3LYP-D4's vibrations, since the learned potential's were in doubt here.", "forms": [{"form": "[Fe(CN)₂(H₂O)₄]⁺", "spin": "doublet", "shape": "octahedral", "donors": {"C of CN": 2, "H₂O": 4}, "free_energy_kJ_per_mol": 0}, {"form": "[Fe(CN)₂(H₂O)₄]⁺", "spin": "sextet", "shape": "octahedral", "donors": {"C of CN": 2, "H₂O": 4}, "free_energy_kJ_per_mol": 5}, {"form": "[Fe(CN)(HCN)(OH)(H₂O)₃]⁺", "spin": "sextet", "shape": "octahedral", "donors": {"N of HCN": 1, "C of CN": 1, "H₂O": 3, "OH": 1}, "the_ligands'_movable_protons_are_on": {"C": 1}, "free_energy_kJ_per_mol": 24}]}, "its_clusters_with_outer_waters": [{"hydrogen_bonds_given_to_the_outer_waters": 8, "hydrogen_bonds_taken_from_them": 2, "ωB97M-V_charge_on_them_e": 0.61, "B3LYP-D4_bonds_to_the_centre_Å": {"C of CN": [1.927, 1.929], "H₂O": [1.928, 1.931, 1.976, 1.979]}, "ωB97M-V_chemical_potential_less_that_with_no_outer_waters_kJ_per_mol": -73.8}]}, {"species": "CN⁻", "spin": "singlet", "ωB97M-V_most_negative_donor's_charge_e": -0.61, "ωB97M-V_levels_eV": {"highest filled": -9.935, "lowest empty": 2.224}, "ωB97M-V_dipole_D": 0.54, "ωB97M-V_SMD_solvation_energy_kJ_per_mol": -266.2, "B3LYP-D4_zero_point_energy_kJ_per_mol": 12.9, "symmetry_number": 1, "searched": {"relaxations by the learned potential": 88, "constitutions ranked by DFT": 1, "forms that DFT began to relax": 4}, "its_clusters_with_outer_waters": [{"hydrogen_bonds_given_to_the_outer_waters": 0, "hydrogen_bonds_taken_from_them": 3, "ωB97M-V_charge_on_them_e": -0.23, "ωB97M-V_chemical_potential_less_that_with_no_outer_waters_kJ_per_mol": -8.0}, {"hydrogen_bonds_given_to_the_outer_waters": 0, "hydrogen_bonds_taken_from_them": 3, "ωB97M-V_charge_on_them_e": -0.22, "ωB97M-V_chemical_potential_less_that_with_no_outer_waters_kJ_per_mol": -2.8}, {"hydrogen_bonds_given_to_the_outer_waters": 0, "hydrogen_bonds_taken_from_them": 5, "ωB97M-V_charge_on_them_e": -0.25, "ωB97M-V_chemical_potential_less_that_with_no_outer_waters_kJ_per_mol": -12.7}]}, {"species": "[Fe(CN)₃(H₂O)₃]", "spin": "doublet", "spins_tried": ["sextet", "doublet"], "ωB97M-V_⟨S²⟩": 0.771, "coordination_number": 6, "shape": "octahedral", "opposite_each_other": ["C of CN and H₂O", "C of CN and H₂O", "C of CN and H₂O"], "bonds_to_the_centre": [{"donor": "C of CN", "B3LYP-D4_lengths_Å": [1.912, 1.916, 1.918], "ωB97M-V_bond_orders": [0.64, 0.63, 0.63]}, {"donor": "H₂O", "B3LYP-D4_lengths_Å": [2.011, 2.016, 2.019], "ωB97M-V_bond_orders": [0.23, 0.23, 0.22]}], "ωB97M-V_charges_e": {"Fe": 1.17, "CN, on average": -0.57, "H₂O, on average": 0.18}, "ωB97M-V_spin_on_the_centre": 1.09, "most_positive_proton": {"on": "O", "ωB97M-V_charge_e": 0.448, "B3LYP-D4_bond_length_Å": 0.972}, "ωB97M-V_levels_eV": {"highest filled": -10.731, "lowest empty": -1.002}, "ωB97M-V_dipole_D": 19.5, "ωB97M-V_SMD_solvation_energy_kJ_per_mol": -202.7, "B3LYP-D4_zero_point_energy_kJ_per_mol": 266.8, "symmetry_number": 3, "searched": {"relaxations by the learned potential": 1760, "constitutions ranked by DFT": 177, "forms that DFT began to relax": 36}, "other_forms": [{"form": "[Fe(CN)₃(H₂O)₃]", "spin": "doublet", "shape": "octahedral", "donors": {"C of CN": 3, "H₂O": 3}, "free_energy_above_it_with_no_outer_waters_kJ_per_mol": {"ωB97M-V": 2.1, "PBE0-D3(BJ)": 2.5, "r²SCAN-D4": 3.2, "LC-ωPBE-D3(BJ)": 2.1}}, {"form": "[Fe(CN)₃(H₂O)₃]", "spin": "sextet", "shape": "octahedral", "donors": {"C of CN": 3, "H₂O": 3}, "free_energy_above_it_with_no_outer_waters_kJ_per_mol": {"ωB97M-V": 31.7, "PBE0-D3(BJ)": 13.4, "r²SCAN-D4": 63.1, "LC-ωPBE-D3(BJ)": 63.4}}], "B3LYP-D4_harmonic_wavenumbers_cm⁻¹": "86 97 109 111 122 139 146 149 154 192 206 213 350 355 365 389 394 397 403 415 430 450 495 521 528 536 560 706 733 746 1587 1595 1599 2247 2248 2253 3720 3726 3728 3798 3801 3801", "B3LYP-D4_atoms_Å": "Fe 0.000 0.000 0.000; C -1.478 1.213 0.043; N -2.394 1.934 0.088; C -0.101 0.105 -1.913; N -0.142 0.152 -3.078; C 1.134 1.541 0.100; N 1.843 2.466 0.166; O 0.010 -0.203 2.001; O -1.135 -1.665 -0.053; O 1.565 -1.275 -0.014; H 0.721 -0.783 2.324; H 0.061 0.612 2.529; H -1.972 -1.607 -0.545; H -1.368 -2.002 0.830; H 2.439 -0.888 -0.195; H 1.469 -2.018 -0.635", "its_clusters_with_outer_waters": [{"hydrogen_bonds_given_to_the_outer_waters": 6, "hydrogen_bonds_taken_from_them": 3, "ωB97M-V_charge_on_them_e": 0.37, "B3LYP-D4_bonds_to_the_centre_Å": {"C of CN": [1.918, 1.928, 1.931], "H₂O": [1.971, 1.973, 1.995]}, "ωB97M-V_chemical_potential_less_that_with_no_outer_waters_kJ_per_mol": -48.1}], "the_first_cluster's_B3LYP-D4_atoms_Å": "Fe 0.000 0.000 0.000; C -1.332 1.341 0.328; N -2.174 2.130 0.507; C -0.327 0.291 -1.880; N -0.523 0.431 -3.022; C 1.301 1.421 0.067; N 2.113 2.259 0.126; O 0.241 -0.357 1.925; O -1.292 -1.487 -0.068; O 1.424 -1.339 -0.397; H 0.864 -1.104 2.157; H 0.454 0.413 2.523; H -2.213 -1.317 -0.427; H -1.370 -2.078 0.731; H 2.222 -0.984 -0.872; H 1.112 -2.139 -0.897; O -1.482 -3.237 1.939; H -0.668 -3.755 1.731; H -1.305 -2.823 2.797; O 3.544 -0.230 -1.636; H 4.401 -0.606 -1.381; H 3.545 0.667 -1.259; O 0.848 -4.420 1.102; H 0.834 -4.248 0.127; H 1.069 -5.356 1.214; O -1.877 -0.582 -5.241; H -1.323 -0.164 -4.538; H -1.249 -1.059 -5.806; O -3.304 -2.224 -3.612; H -4.073 -2.564 -4.094; H -2.805 -1.659 -4.260; O -3.698 -1.160 -1.081; H -3.629 -1.448 -2.020; H -4.034 -0.234 -1.096; O 0.660 -3.654 -1.518; H 1.225 -4.053 -2.197; H -0.280 -3.793 -1.818; O 1.840 -2.372 2.650; H 2.762 -2.185 2.417; H 1.583 -3.141 2.087; O 2.682 3.388 2.678; H 3.572 3.148 2.978; H 2.642 3.096 1.741; O 0.698 1.686 3.564; H 0.914 1.380 4.458; H 1.441 2.288 3.309; O -4.602 1.469 -0.901; H -4.615 1.946 -1.745; H -3.830 1.837 -0.418; O -1.903 -4.126 -2.194; H -2.390 -4.173 -1.357; H -2.382 -3.444 -2.725"}], "run_times": ["a search by a learned potential (OrbMol-v2, with a cheap continuum), with single points by B3LYP-D4 in C-PCM water in PySCF, 5 runs (2 to 20 atoms): 18 to 423 s each on 8 vCPUs (AMD EPYC).", "relaxation of the likeliest forms by B3LYP-D4 in C-PCM water, in PySCF, 12 runs (13 to 20 atoms): 59 to 1,678 s each on 8 vCPUs (AMD EPYC, Intel Xeon).", "a search by a learned potential (OrbMol-v2, with a cheap continuum), with single points and forces by B3LYP-D4 in C-PCM water in PySCF, 4 runs (17 to 20 atoms): 604 to 822 s each on 8 vCPUs (AMD EPYC).", "a search by a learned potential (OrbMol-v2, with a cheap continuum and a closed-shell stand-in for the centre), with single points and forces by B3LYP-D4 in C-PCM water in PySCF (17 atoms): 671 s on 8 vCPUs (Intel Xeon).", "relaxation of the likeliest forms by B3LYP-D4 in C-PCM water, in PySCF, 2 runs (2 to 3 atoms): 17 to 29 s each on 4 vCPUs (AMD EPYC).", "vibrations by B3LYP-D4 in C-PCM water, in PySCF, 2 runs (2 to 3 atoms): 5 to 7 s each on 4 vCPUs (AMD EPYC).", "def2-TZVPD single points in PySCF, in four functionals in SMD water, and in ωB97M-V also in C-PCM and a vacuum, 28 runs (2 to 17 atoms): 11 to 988 s each on 4 vCPUs (AMD EPYC, Intel Xeon).", "vibrations by B3LYP-D4 in C-PCM water, in PySCF, 7 runs (16 to 17 atoms): 290 to 514 s each on 16 vCPUs (AMD EPYC, Intel Xeon).", "a search of outer waters by a learned potential (OrbMol-v2, with a cheap continuum), 8 runs (38 to 53 atoms): 283 to 1,246 s each on 32 vCPUs (AMD EPYC, Intel Xeon).", "relaxation with outer waters by B3LYP-D4 in C-PCM water, in PySCF, 7 runs (38 to 53 atoms): 224 to 4,035 s each on 16 vCPUs (AMD EPYC, Intel Xeon).", "def2-TZVPD single points in PySCF, in three functionals in SMD water, 2 runs (53 atoms): 1,383 to 1,561 s each on 16 vCPUs (AMD EPYC).", "relaxation with outer waters by B3LYP-D4 in C-PCM water, in PySCF (53 atoms): 1,534 s on 32 vCPUs (AMD EPYC).", "def2-TZVPD single points in PySCF, in three functionals in SMD water, 3 runs (52 to 53 atoms): 1,072 to 1,236 s each on 32 vCPUs (AMD EPYC).", "vibrations with outer waters by B3LYP-D4 in C-PCM water, in PySCF, 15 runs (38 to 53 atoms): 590 to 2,630 s each on 32 vCPUs (AMD EPYC).", "def2-TZVPD single points in PySCF, in three functionals in SMD water, 3 runs (38 atoms): 683 to 754 s each on 8 vCPUs (AMD EPYC).", "a search by a learned potential (OrbMol-v2, with a cheap continuum), with single points by B3LYP-D4 in C-PCM water in PySCF, 3 runs (16 to 19 atoms): 137 to 285 s each on 16 vCPUs (AMD EPYC).", "a search by a learned potential (OrbMol-v2, with a cheap continuum), with single points and forces by B3LYP-D4 in C-PCM water in PySCF, 4 runs (16 to 19 atoms): 326 to 529 s each on 16 vCPUs (AMD EPYC, Intel Xeon).", "a search by a learned potential (OrbMol-v2, with a cheap continuum and a closed-shell stand-in for the centre), with single points and forces by B3LYP-D4 in C-PCM water in PySCF (16 atoms): 336 s on 16 vCPUs (AMD EPYC)."]}